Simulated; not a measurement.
{"formula": "CuFeCrO4", "space_group": "P4_122", "property": "a calculation that gave no result", "of": {"calculation": "magnetocrystalline anisotropy", "settings": {"functional": "r2SCAN", "self-consistent": false}}, "method": {"name": "magnetocrystalline anisotropy, for the crystal as relaxed in r²SCAN+U (U = 3 eV on Cu, 2.5 eV on Fe and 1 eV on Cr)", "program": "dft"}, "notes": ["The remaining notes are on the crystal's structure and ground state.", "A non-collinear magnetic order, of which none was calculated, may be lower.", "In our tests on ten oxides and oxychlorides of divalent Cu, the gap in r²SCAN with a U missed measured ones by 0.4 eV on average, and was from 1.0 too narrow to 0.4 too wide.", "r²SCAN+U can choose the wrong magnetic order, or give one to a crystal that really has none.", "Where Cu is beyond divalent, the gap and the moments can be false: r²SCAN with a U gave both to LaCuO₃, whose films are paramagnetic metals (Wang et al., arXiv:2504.07369, 2025)."], "caution": "The crystal's structure or ground state is in some doubt; see the notes after the results.", "structure": {"cell": {"a": 6.083, "c": 7.858}, "sites": [["Cu", "4c", 0.2534, 0.2534, 0.375], ["Fe", "4a", 0, 0.2511, 0], ["Cr", "4b", 0.5, 0.2529, 0], ["O", "8d", 0.0349, 0.2544, 0.7455], ["O", "8d", 0.254, 0.468, 0.0014]], "relaxed_in": "r²SCAN+U (U = 3 eV on Cu, 2.5 eV on Fe and 1 eV on Cr)", "starting_structure": "a calculated one from the Open Quantum Materials Database"}, "ground_state": {"method": "r²SCAN+U", "program": "dft", "energy_above_hull_meV_per_atom": 49, "magnetic_order": "ferrimagnetic", "kind_of_order_is_decided_in_this_method": false}, "notes_on_the_results": {"notes": ["The anisotropy is not settled, since the spins' response to spin–orbit coupling comes out unstable. An unstable response may be the method's fault, or the calculated collinear order may be no minimum.", "The remaining notes are on the crystal's structure and ground state.", "The magnetic order is undecided, since the lowest states are too close to rank with confidence.", "In its magnetic order, a distortion strains the crystal by up to 0.4% and shifts atoms by up to 0.05 Å, which is averaged out in the structure that is given."]}, "run_times": {"this_calculation": ["r²SCAN single point with force-theorem magnetic anisotropy, stopped by an error, 3 runs (28 atoms, 75 k-points, spin-polarised): 3.0 to 6.0 min each on 16 vCPUs (AMD EPYC), summing to 12 min."]}}